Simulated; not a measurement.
{"formula": "C", "crystal": "diamond", "space_group": "Fd-3m", "property": "how much a point defect lowers the lattice thermal conductivity", "of": {"defect": "Rh on C's site", "site": "8a (0.125, 0.125, 0.125)", "charge": 1, "unpaired_electrons": 0, "guest's_distance_from_that_site_in_r²SCAN_Å": 0.0, "masses_amu": {"Rh": 102.9, "C": 12.0}, "1e20_per_cm3_as_percent_of_the_atoms": 0.056}, "series": ["Defects on C's site in diamond, at a charge of +1, as scatterers of heat", "Rh on C's site in diamond, at each charge, as a scatterer of heat", "Rh on C's site in different crystals, at a charge of +1, as a scatterer of heat"], "method": {"programs": "VASP 6.6.1 for the forces, phono3py 4.13 for three-phonon scattering and the Boltzmann equation, FourPhonon 1.3 for four-phonon scattering, and our own scripts for the sum over the three lowest branches, isotope scattering (by Tamura's formula), relaxations, force constants and T-matrix", "steps": ["The defect's spin and starting structure were taken from a separate search of ours in VASP, among several structures. By that search's energies in r²SCAN, set against HSE06's band edges, this is its stable charge for Fermi levels from 0 to 3.07 eV above the valence-band top, in a gap of 5.3 eV.", "It was relaxed in r²SCAN in supercells of 64 and 216 sites, and from r²SCAN's structure in HSE06 and in PBEsol in 64, each at that method's own lattice constants, in a uniform background charge. Since one k-point can distort a defect in the small supercell, r²SCAN relaxed it there with 4 symmetric ones, and the force that one alone then leaves was taken out of the other two methods' relaxations. Its distances and stretching constants are given for the large supercell in r²SCAN, and for the small one in the other two.", "In each of those, force constants were calculated for the guest and its first neighbours, and for any far-moved or spin-bearing atoms and their neighbours, by moves of ±0.02 Å, with symmetry used for equivalent atoms. In r²SCAN's small supercell that was done for the nearest 17 atoms, out to about the second neighbours, and every method takes the outer ones' part from there. HSE06 and PBEsol take the change from the small supercell to the large one from r²SCAN. Further out, to about 7 Å, the change in the force constants comes from the defect's strain and the pure crystal's third-order constants.", "Each phonon's rate of scattering is the T-matrix's, which holds to all orders for one defect in an endless crystal (after Mingo and others, 2010). It's averaged over the defect's orientations, multiplied by the concentration, and added to the phonon's other rates. A rate that is given for a frequency is a weighted mean over the phonons within about 12% of it, each scaled to it as the fourth power (or within about 20% and as the square, for the pure crystal's). So near a sharp resonance it can be far from the rate at that very frequency. Mass and bonds interfere, so their separate parts don't add up to the whole. A resonance here is a frequency at which one scattering channel's phase shift rises through an odd multiple of π/2, where that channel scatters as strongly as it can. It may be sharp or very broad, and is counted only if the shift goes on by at least 0.1π before it falls back. The shifts are found with the crystal's spectrum smoothed over about 0.2% of its highest frequency, so a resonance that needs a sharper feature of that spectrum, such as a flat band's edge, isn't counted. In 200 tests on coarser grids of frequencies and wavevectors, 96% gave the same result within 3%. In the others the lowest resonance moved by up to 60%, or was found on only one grid.", "The pure crystal was relaxed in each method, at 0 K and with no thermal expansion. HSE06's was relaxed in r²SCAN with the hybrid's change in the forces and stress added, as found in a supercell of 64 atoms.", "Its harmonic force constants come from moving each atom by ±0.02 Å, in r²SCAN in a supercell of 216 atoms. HSE06's and PBEsol's are those, plus the method's own difference from r²SCAN in 64 atoms. Each supercell has one k-point, away from Γ, and a cutoff of 420 eV.", "Its third- and fourth-order constants were fitted to the forces in small, randomly shaken supercells, in r²SCAN and in PBEsol. HSE06 has no fit of its own. It takes r²SCAN's, with the third order multiplied by 1.06, the ratio of the two methods' cubic forces in one shaken supercell.", "The conductivity is the lattice's alone, with three-phonon, four-phonon and natural isotope scattering, and is a mean over directions unless one is named. Relaxation times were summed over a mesh of 29,791 wavevectors, except in the three lowest branches, which our own script summed over 6,000 distinct ones that crowd towards Γ. There the three- and four-phonon rates are interpolated, with the three-phonon ones near Γ calculated on meshes two and four times as fine. For longer waves than were calculated, both are taken to fall as the square of the frequency. What the full solution of the Boltzmann equation adds to the relaxation times' result was taken from a mesh of 9,261 wavevectors, and the tunnelling between branches was added."], "known_error": "This method missed our pass mark against measurements at 300 K. For 11 impurities that give few free carriers, r²SCAN's added thermal resistivity is typically off by a factor of 1.6, either way, where the mark was 1.5. The worst three are off by 2.5 to 3, and the conductivity itself typically by 22%. Of 21 pairs of their samples that differ clearly, 15 are in the right order. A twelfth impurity gave no result. It's much worse for dopants that give free carriers. For five in Si, 3C-SiC and GaN, the measured added resistivity is typically four times r²SCAN's, and can be far more, probably because the carriers' own scattering is left out. So these values aren't those of a crystal with that many free carriers. The change in the force constants is cut off beyond the nearest atoms, in every method alike. Against r²SCAN's own forces for a frozen sound wave, on ten dopants, that put the bonds' part of the scattering off by about 10% in the middle of the acoustic band, and by a typical factor of 1.5 (2.7 at worst) at the lowest frequencies tested, either way. Against published calculations of 12 defects, r²SCAN's added resistivity is within 40% for nine. For three shallow dopants it's about two to four times smaller than theirs, which we haven't explained."}, "results": {"r²SCAN": {"mean_conductivity_at_300_K_without_free_carriers_W_per_m_K": {"pure": 2250, "1e17 per cm³": 2230, "1e18 per cm³": 2090, "1e19 per cm³": 1500, "1e20 per cm³": 536, "1e21 per cm³": 129}, "defects_per_cm3_that_lower_it_by": {"a tenth": 1.6e+18, "half": 2.3e+19}, "with_1e20_defects_per_cm3": {"fall_at_300_K_percent": 76, "added_thermal_resistivity_at_300_K_m_K_per_kW": 1.4, "conductivity_at_300_K_with_part_of_the_scattering_W_per_m_K": {"the change of mass alone": 525, "the change of the bonds alone": 917}, "other_conductivities_W_per_m_K": {"at 200 K": {"pure": 4770, "with_defects": 686}, "at 400 K": {"pure": 1540, "with_defects": 499}, "at 600 K": {"pure": 964, "with_defects": 438}, "with boundaries that limit free paths to 20 nm, at 300 K": {"pure": 77.9, "with_defects": 64.1}, "with boundaries that limit free paths to 100 nm, at 300 K": {"pure": 314, "with_defects": 179}, "with boundaries that limit free paths to 1000 nm, at 300 K": {"pure": 1220, "with_defects": 350}}, "below_which_half_of_the_heat_is_carried_by_relaxation_times_at_300_K": {"frequency_THz": {"pure": 14}, "free_path_nm": {"pure": 500}}, "mean_scattering_rates_of_phonons_at_300_K_per_ns": {"4 THz": {"by_the_defects": 7.1, "by_their_mass_alone": 4.0, "by_their_bonds_alone": 0.13, "in_the_pure_crystal": 4.3}, "6 THz": {"by_the_defects": 880, "by_their_mass_alone": 54, "by_their_bonds_alone": 0.71, "in_the_pure_crystal": 8.7}, "8 THz": {"by_the_defects": 110, "by_their_mass_alone": 790, "by_their_bonds_alone": 2.6, "in_the_pure_crystal": 13}, "12 THz": {"by_the_defects": 46, "by_their_mass_alone": 130, "by_their_bonds_alone": 37, "in_the_pure_crystal": 19}, "16 THz": {"by_the_defects": 83, "by_their_mass_alone": 63, "by_their_bonds_alone": 150, "in_the_pure_crystal": 21}, "24 THz": {"by_the_defects": 100, "by_their_mass_alone": 76, "by_their_bonds_alone": 92, "in_the_pure_crystal": 40}}}, "lowest_resonance": {"frequency_THz": 6.2}, "the_guest's_neighbours": [{"to": "4 C", "distance_Å": 1.82, "stretching_constant_eV_per_Å2": 28.8}], "C's_neighbours_in_the_pure_crystal": [{"to": "4 C", "distance_Å": 1.54, "stretching_constant_eV_per_Å2": 13.8}], "principal_stiffnesses_against_moving_that_atom_alone_eV_per_Å2": {"Rh": [45.2, 45.2, 45.2], "C in the pure crystal": [46.2, 46.2, 46.2]}}, "HSE06": {"mean_conductivity_at_300_K_without_free_carriers_W_per_m_K": {"pure": 2510, "1e17 per cm³": 2480, "1e18 per cm³": 2320, "1e19 per cm³": 1660, "1e20 per cm³": 582, "1e21 per cm³": 139}, "defects_per_cm3_that_lower_it_by": {"a tenth": 1.5e+18, "half": 2.2e+19}, "with_1e20_defects_per_cm3": {"fall_at_300_K_percent": 77, "added_thermal_resistivity_at_300_K_m_K_per_kW": 1.3, "conductivity_at_300_K_with_part_of_the_scattering_W_per_m_K": {"the change of mass alone": 563, "the change of the bonds alone": 1020}, "other_conductivities_W_per_m_K": {"at 200 K": {"pure": 5440, "with_defects": 744}, "at 400 K": {"pure": 1700, "with_defects": 543}, "at 600 K": {"pure": 1060, "with_defects": 479}, "with boundaries that limit free paths to 20 nm, at 300 K": {"pure": 79.3, "with_defects": 65.6}, "with boundaries that limit free paths to 100 nm, at 300 K": {"pure": 323, "with_defects": 186}, "with boundaries that limit free paths to 1000 nm, at 300 K": {"pure": 1300, "with_defects": 370}}, "below_which_half_of_the_heat_is_carried_by_relaxation_times_at_300_K": {"frequency_THz": {"pure": 14}, "free_path_nm": {"pure": 580}}, "mean_scattering_rates_of_phonons_at_300_K_per_ns": {"4 THz": {"by_the_defects": 7.2, "by_their_mass_alone": 3.8, "by_their_bonds_alone": 0.13, "in_the_pure_crystal": 3.3}, "6 THz": {"by_the_defects": 1000, "by_their_mass_alone": 48, "by_their_bonds_alone": 0.74, "in_the_pure_crystal": 6.9}, "8 THz": {"by_the_defects": 93, "by_their_mass_alone": 730, "by_their_bonds_alone": 2.7, "in_the_pure_crystal": 11}, "12 THz": {"by_the_defects": 43, "by_their_mass_alone": 130, "by_their_bonds_alone": 46, "in_the_pure_crystal": 17}, "16 THz": {"by_the_defects": 81, "by_their_mass_alone": 65, "by_their_bonds_alone": 140, "in_the_pure_crystal": 19}, "24 THz": {"by_the_defects": 110, "by_their_mass_alone": 75, "by_their_bonds_alone": 95, "in_the_pure_crystal": 38}}}, "lowest_resonance": {"frequency_THz": 6.2}, "the_guest's_neighbours": [{"to": "4 C", "distance_Å": 1.81, "stretching_constant_eV_per_Å2": 30.9}], "C's_neighbours_in_the_pure_crystal": [{"to": "4 C", "distance_Å": 1.53, "stretching_constant_eV_per_Å2": 15.6}], "principal_stiffnesses_against_moving_that_atom_alone_eV_per_Å2": {"Rh": [45.4, 45.4, 45.4], "C in the pure crystal": [48.9, 48.9, 48.9]}}, "PBEsol": {"mean_conductivity_at_300_K_without_free_carriers_W_per_m_K": {"pure": 2220, "1e17 per cm³": 2200, "1e18 per cm³": 2060, "1e19 per cm³": 1490, "1e20 per cm³": 538, "1e21 per cm³": 128}, "defects_per_cm3_that_lower_it_by": {"a tenth": 1.6e+18, "half": 2.4e+19}, "with_1e20_defects_per_cm3": {"fall_at_300_K_percent": 76, "added_thermal_resistivity_at_300_K_m_K_per_kW": 1.4, "conductivity_at_300_K_with_part_of_the_scattering_W_per_m_K": {"the change of mass alone": 526, "the change of the bonds alone": 914}, "other_conductivities_W_per_m_K": {"at 200 K": {"pure": 4770, "with_defects": 691}, "at 400 K": {"pure": 1510, "with_defects": 499}, "at 600 K": {"pure": 934, "with_defects": 434}, "with boundaries that limit free paths to 20 nm, at 300 K": {"pure": 79.5, "with_defects": 65.5}, "with boundaries that limit free paths to 100 nm, at 300 K": {"pure": 319, "with_defects": 183}, "with boundaries that limit free paths to 1000 nm, at 300 K": {"pure": 1210, "with_defects": 355}}, "below_which_half_of_the_heat_is_carried_by_relaxation_times_at_300_K": {"frequency_THz": {"pure": 14}, "free_path_nm": {"pure": 490}}, "mean_scattering_rates_of_phonons_at_300_K_per_ns": {"4 THz": {"by_the_defects": 8.6, "by_their_mass_alone": 4.4, "by_their_bonds_alone": 0.15, "in_the_pure_crystal": 4.1}, "6 THz": {"by_the_defects": 1100, "by_their_mass_alone": 63, "by_their_bonds_alone": 0.82, "in_the_pure_crystal": 8.2}, "8 THz": {"by_the_defects": 81, "by_their_mass_alone": 810, "by_their_bonds_alone": 3.1, "in_the_pure_crystal": 13}, "12 THz": {"by_the_defects": 44, "by_their_mass_alone": 110, "by_their_bonds_alone": 61, "in_the_pure_crystal": 19}, "16 THz": {"by_the_defects": 94, "by_their_mass_alone": 62, "by_their_bonds_alone": 140, "in_the_pure_crystal": 22}, "24 THz": {"by_the_defects": 100, "by_their_mass_alone": 80, "by_their_bonds_alone": 85, "in_the_pure_crystal": 42}}}, "lowest_resonance": {"frequency_THz": 6.0}, "the_guest's_neighbours": [{"to": "4 C", "distance_Å": 1.82, "stretching_constant_eV_per_Å2": 29.3}], "C's_neighbours_in_the_pure_crystal": [{"to": "4 C", "distance_Å": 1.54, "stretching_constant_eV_per_Å2": 14.2}], "principal_stiffnesses_against_moving_that_atom_alone_eV_per_Å2": {"Rh": [43.5, 43.5, 43.5], "C in the pure crystal": [45.1, 45.1, 45.1]}}}, "agreement": "At 300 K, 1e20 of these defects per cm³ lower the mean conductivity by 76% in r²SCAN, 77% in HSE06 and 76% in PBEsol. So the methods agree closely on the added resistivity, whose largest value is 1.08 times the smallest. Beside that of the C that it replaces, the guest's mean stiffness is 2% lower in r²SCAN, 7% lower in HSE06 and 4% lower in PBEsol. In every method the change of mass alone scatters more than that of the bonds. The lowest resonance is at 6.2 THz in r²SCAN, 6.2 THz in HSE06 and 6.0 THz in PBEsol.", "structure": {"host": {"cell_in_Å": {"r²SCAN": {"a": 3.561}, "HSE06": {"a": 3.543}, "PBEsol": {"a": 3.555}}, "sites_in_r²SCAN": [["C", "8a", 0.125, 0.125, 0.125]], "origin_choice": 2, "starting_structure": "a measured one from the Crystallography Open Database"}, "the_guest's_place_in_r²SCAN_as_fractions_of_the_cell": [0.126, 0.124, 0.124], "nearby_atoms_in_r²SCAN_in_Å_from_the_guest_with_x_along_a_and_y_in_the_plane_of_a_and_b": [["Rh", 0.0, 0.0, 0.0], ["C", 1.05, -1.05, 1.06], ["C", 1.05, 1.06, -1.05], ["C", -1.05, 1.05, 1.05], ["C", -1.06, -1.05, -1.05], ["C", -0.02, -1.82, -1.82], ["C", 1.82, 0.02, -1.82], ["C", 1.82, -1.82, 0.02], ["C", -0.02, 1.82, 1.82], ["C", -1.82, -1.82, -0.01], ["C", -1.82, 0.02, 1.82], ["C", 1.82, 1.82, -0.01], ["C", 0.01, 1.82, -1.82], ["C", -1.82, -0.01, -1.82], ["C", -1.82, 1.82, 0.02], ["C", 0.01, -1.82, 1.82], ["C", 1.82, -0.01, 1.82]]}, "notes": {"on all the methods": ["These values are for this defect alone, spread at random, with no clusters or precipitates. The higher concentrations may be far more than the crystal can dissolve.", "A charged defect comes with free carriers or with other defects that balance its charge, and their own scattering is left out, as is any heat that carriers conduct. For a shallow dopant, the free carriers can scatter more than the dopant does.", "Spin–orbit coupling is left out.", "In r²SCAN, the added resistivity at 1e20 per cm³ changes by 1% without the finest mesh of wavevectors, by relaxation times, and by 0.25% if the second neighbours' own force constants come from the strain alone.", "In the small supercell, one k-point leaves a force of up to 0.26 eV/Å in r²SCAN on the structure that was relaxed with several. So the defect feels its periodic images strongly there, and the other methods' differences from r²SCAN are less sure.", "The pure crystal's own force constants and scattering rates were calculated once beforehand, in 65 core-hours, which the runs below leave out.", "VASP prints its BRMIX warning once in a charged cell's first, rough run, since that starts from neutral atoms' density. That one is harmless."]}, "run_times": ["r²SCAN relaxation in VASP (64 atoms): 118 s on 32 vCPUs (AMD EPYC).", "r²SCAN relaxation in VASP, 2 runs (64 to 216 atoms): 27 to 441 s each on 16 vCPUs (AMD EPYC).", "r²SCAN force constants in VASP, 2 runs (64 to 216 atoms): 294 to 1,275 s each on 16 vCPUs (AMD EPYC).", "the change in the force constants, and the supercell's stability, 4 runs: 2 s each on 4 vCPUs (AMD EPYC).", "the change in the force constants, matched between the supercells, 3 runs: 1 to 2 s each on 4 vCPUs (Intel Xeon).", "the T-matrix, and the Boltzmann equation in phono3py, 3 runs: 303 to 378 s each on 16 vCPUs (AMD EPYC, Intel Xeon).", "the scattering's phase shifts, for any resonances, 3 runs: 61 to 103 s each on 16 vCPUs (AMD EPYC).", "HSE06 relaxation in VASP (64 atoms): 113 s on 16 vCPUs (AMD EPYC).", "HSE06 force constants in VASP (64 atoms): 934 s on 16 vCPUs (AMD EPYC).", "PBEsol relaxation in VASP (64 atoms): 59 s on 16 vCPUs (Intel Xeon).", "PBEsol force constants in VASP (64 atoms): 80 s on 16 vCPUs (AMD EPYC)."]}